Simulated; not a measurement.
{"formula": "LaSc2O4", "space_group": "Cmcm", "property": "optical response and colour of a metal", "method": {"name": "r²SCAN", "program": "dft", "known_error": "In our tests on 21 metals, its reflectance near 633 nm missed the measured one by 4 percentage points in the median, but by 19 to 28 in copper, TiN and AuAl₂, and in an earlier test by 38 in VN."}, "notes": ["The spectrum is that of independent particles, without local fields or spin–orbit coupling. The free electrons' damping isn't calculated, but taken as 0.1 eV. The transitions between bands are smeared by 0.1 eV, and their lifetimes, which would smooth peaks and dips, are left out.", "A reflectance is a flat surface's at normal incidence, and the colour is that of its mirror reflection in daylight. They and ε are means over polarisations. The film is free-standing and has that mean ε, and the sunlight is AM1.5G. The sphere is far smaller than the wavelength, and a value for a range is a mean over photon energy. The dip is the lowest clear local minimum from 390 to 750 nm, and its place is only rough.", "r²SCAN misplaces the f levels of La, so the transitions from or to them are unreliable.", "The lowest plasmon is taken as the first energy at which ε₁ rises through zero with an ε₂ under 2, or under 5 if that zero is sharp. The strongest peak of energy loss can lie far higher."], "values": {"unscreened_plasma_energy_of_free_electrons_eV": 2.86, "least_unscreened_plasma_energy_over_polarisations_eV": 1.59, "polarisation_of_plasmon_and_onset": "along a", "lowest_plasmon_eV": 1.95, "interband_onset_eV": 0.48, "width_of_clear_window_above_plasmon_eV": 0.38, "reflectance_percent": {"450 nm": 7, "550 nm": 5, "633 nm": 19, "650 nm": 26}, "permittivity_at_633_nm": {"ε1": 0.68, "ε2": 0.97}, "dip_in_reflectance": {"wavelength_nm": 550, "reflectance_percent": 5}, "interband_ε2": {"0.5 eV": 14, "0.75 eV": 11, "1 eV": 9.4, "1.25 eV": 4.8, "1.5 eV": 2.4, "2 eV": 0.82, "3 eV": 0.6, "5 eV": 0.34}, "colour_CIELAB": {"L*": 33, "a*": 22, "b*": 1, "C*": 23}, "sunlight_absorbed_by_an_opaque_piece_percent": 64, "daylight_through_a_10_nm_film_percent": 91, "width_of_hyperbolic_range_eV": 0.37, "absorption_of_a_small_sphere_in_water_um2_per_um3": {"400 to 700 nm": 8.8, "700 to 1350 nm": 28}, "mean_interband_ε2_from_800_to_2500_nm": 8.4}, "structure": {"cell": {"a": 3.218, "b": 10.473, "c": 10.577}, "sites": [["La", "4c", 0, 0.117, 0.25], ["Sc", "8f", 0, 0.3685, 0.0666], ["O", "4a", 0, 0, 0], ["O", "4c", 0, 0.4426, 0.25], ["O", "8f", 0, 0.2678, 0.6072]], "relaxed_in": "r²SCAN", "starting_structure": "a calculated one from the Alexandria database"}, "ground_state": {"method": "r²SCAN", "program": "dft", "energy_above_hull_meV_per_atom": 71, "magnetic_order": "none"}, "notes_on_the_results": {"notes": ["The free electrons' plasma energy is 2.86 eV (4.3 along a, 1.6 along b and 1.9 along c). The plasmon is given for light polarised along a, where the crystal conducts best. With the transitions between bands, the lowest plasmon lies at 1.95 eV, where that polarisation's ε₁ rises through zero and ε₂, with the free electrons' part, is 0.76. By axis, the lowest plasmons are: 1.95 eV along a, 2.05 eV (a zero at 0.26 eV is too damped) along b and none under 8 eV (a zero at 1.03 eV is too damped) along c.", "Up to 8 eV, the mean ε₂ of the transitions between bands has local peaks of 16 at 0.6 eV and 5.5 at 6.2 eV. For light polarised along a, the ε₂ of the transitions between bands first reaches 1 at 0.48 eV. It stays under 1 from the plasmon up to 2.33 eV, which is a clear window of 0.38 eV.", "At 633 nm, by axis, ε is 0.05 + 0.76i along a, −0.55 + 0.96i along b and 2.5 + 1.2i along c. Depending on the polarisation, it reflects 16% along a, 33% along b and 7% along c, a contrast of 26 points.", "Between 0.5 and 5 eV, a small sphere of it in water absorbs with its most prominent peak at 1.69 eV, where its cross-section for each volume is 66 μm² per μm³ and ε is −3.5 + 1.3i for the polarisation that absorbs most. The sphere's plasmon needs ε₁ near −3.5 and a small ε₂.", "From 1.51 eV to 1.88 eV the crystal is hyperbolic: ε₁ is negative for one polarisation and positive for another, and in both larger in size than ε₂. The loss matters least at 1.80 eV, where ε is −1.1 + 0.82i along a, −1.8 + 1.1i along b and 2.4 + 1.5i along c. Its lower end is set by the positive ε₁, and just beyond it ε is 1.9 + 1.9i along c. Its upper end is set by the negative ε₁, and just beyond it ε is −1.0 + 1.0i along b."]}, "run_times": {"this_property": ["r²SCAN single point with independent-particle optics (14 atoms, 324 k-points, 101 empty bands): 28 min on 4 vCPUs (AMD EPYC)."]}}